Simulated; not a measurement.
{"formula": "K3Mn2O8", "space_group": "R-3m", "property": "magnetic ground state among collinear orders", "method": {"name": "r²SCAN+U (U = 1.7 eV on Mn)", "program": "dft", "known_error": "On oxides and halides with a U in our tests, it told rightly whether a magnet has a net moment or is an antiferromagnet in 158 of 184, missed measured ordered moments by 0.3 μB on average, and gave an order to 10 of 11 that really have none. Its competing phases and elements may have used one too. Put on one zero, their energies agreed within 0.13 meV per atom in nine of ten, but about one magnetic run in fifty ended in another state."}, "notes": ["The moments are spins alone, and a site's is that within a sphere whose radius is about 0.4 of its atom's shortest bond.", "The polarisation is averaged over about 0.1 eV."], "caution": "Some of these results are doubtful; see the notes after them.", "structure": {"cell": {"a": 5.724, "c": 21.168}, "sites": [["K", "3a", 0, 0, 0], ["K", "6c", 0, 0, 0.2036], ["Mn", "6c", 0, 0, 0.4077], ["O", "6c", 0, 0, 0.3316], ["O", "18h", 0.1536, 0.8464, 0.5663]], "relaxed_in": "r²SCAN+U (U = 1.7 eV on Mn)", "starting_structure": "a calculated one from the Materials Project"}, "values": {"magnetic_order": "ferromagnetic", "kind_of_order_is_decided_in_this_method": false, "net_moment_μB_per_formula_unit": 1.0, "magnetisation_T": 0.058, "site_moments_μB": {"Mn": 0.49}, "spin_polarisation_at_fermi_level_percent": 100, "whole_band_gap_of_the_insulating_spin_eV": 2.55, "list_of_orders": [{"order": "parallel spins", "energy_meV_per_magnetic_atom": 0}, {"order": "spins opposed in none of the Mn–Mn pairs at 3.91 Å, none at 4.54 Å, half at 4.57 Å and none at 7.34 Å", "energy_meV_per_magnetic_atom": 1.1}, {"order": "spins opposed in none of the Mn–Mn pairs at 3.91 Å, none at 4.54 Å, half at 4.57 Å and all at 7.34 Å", "energy_meV_per_magnetic_atom": 1.3}, {"order": "spins opposed in none of the Mn–Mn pairs at 3.91 Å, all at 4.54 Å, half at 4.57 Å and none at 7.34 Å", "energy_meV_per_magnetic_atom": 2.7}, {"order": "spins opposed in all of the Mn–Mn pairs at 3.91 Å, none at 4.54 Å, none at 4.57 Å and none at 7.34 Å", "energy_meV_per_magnetic_atom": 26}]}, "ground_state": {"method": "r²SCAN+U", "program": "dft", "energy_above_hull_meV_per_atom": 41}, "notes_on_the_results": {"notes": ["By their coarse meshes of k-points, the list's energies can be several meV off.", "The magnetic order is undecided, since the lowest states are too close to rank with confidence. One of them has opposed spins and no net moment, and the values are for another.", "This is the lowest state found from 21 collinear starts. The list's distances and energies, per Mn, are from rougher runs with fewer k-points, on the structure relaxed from parallel spins. With the full k-points, and relaxed only where that promised a gain, the best other state of short period lies 1.3 meV per Mn higher. An order that turns over less often, as with two layers up and two down, lies closer to parallel spins, at +1.1 meV per Mn with the full k-points, but isn't counted as the best other state. The list leaves out further states, from +2.7 up.", "In its magnetic order, a distortion strains the crystal by up to 0.2%, which is averaged out in the structure that is given.", "The electrons with a U may settle in several states, and this is the lowest that a search found in this cell. A run that starts from free atoms' orbitals, with high parallel spins, ends instead in another metallic state. Before DFT's relaxation, which may have begun from a structure that a learned potential had relaxed, that lies 3 meV per atom above the lowest state that a search of the orbitals finds.", "It is a half-metal, with its gap in the minority spin.", "The crystal comes out as a metal with its U, which suits insulators: a U favours moments, and an order of charges or orbitals that would open a gap can be missed."]}}